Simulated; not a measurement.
{"material": "amorphous Hf₆₃Ta₁₉Y₁₂Si₆ oxide", "family": "amorphous high-κ oxides", "design": {"base": "Hf", "second": "Si", "second_percent": 6, "third": "Ta", "third_percent": 19, "fourth": "Y", "fourth_percent": 12, "nitrogen": 0}, "nominal_atomic_percent": {"Hf": 20.76, "O": 67.05, "Si": 1.98, "Ta": 6.26, "Y": 3.95}, "method": "One cell of this glass, which learned potentials quenched from the melt and DFT then relaxed. One cell's values scatter about the glass's. Springs kept the hot anions from pairing. So fast a quench leaves more disorder than a real glass has, and the composition may really crystallise or unmix. VASP then calculated the cells in r²SCAN+rVV10 at one k-point, without spin. A learned potential proposes how the ions follow a strain or a field, and directions in which it slides are pinned. That can leave one cell's modulus a fifth too high. The moduli are Voigt's averages, an upper bound. Neighbours are counted within 1.32 times the cation's usual distance to its three nearest anions, and their means are over the cations. The mean bond length averages each kind of bond's median. The formation energy is from the elements' crystals and molecules, with no correction. The electrons' responses are plain r²SCAN's. The spectrum is of independent electrons on a finer mesh, with the empty bands raised by HSE06's shift. Tauc's line is fitted where α is 30,000 to 200,000 per cm, and no gap is given where it ends well below the cells' lowest transitions. The index is at 633 nm, from ε∞ in a finite field, with that spectrum's dispersion.", "check_against_measurements": {"summary": "Against measurements on dense films and bulk glasses of oxides and oxynitrides, this method's mean error, and its root-mean-square error in a change, were: density 1% low and 5% (45 cases); Young's modulus 18% low and 21% (29 cases); index 1% high and 3% (34 cases); dielectric constant κ 3% low and 37% (76 cases); Tauc gap 13% low and 23% (31 cases, and 1 with no value). Over amorphous materials of all sorts, they were 1% high and 2% for 50 bond lengths, and 1% high and 13% for 53 coordination numbers. No formation energy or thermal conductivity was compared.", "properties": {"density": {"bar": "met", "least_change_taken_as_resolved": "12%"}, "Young's modulus": {"bar": "missed, with an error in a change of 21% (23% among films), against a bar of 11% and 64% for predicting no change", "least_change_taken_as_resolved": "26%"}, "refractive index": {"bar": "missed, with an error in a change of 4.1% among films, against a bar of 3.5% and 19% for predicting no change", "least_change_taken_as_resolved": "7%"}, "dielectric constant κ": {"bar": "missed, with an error in a change of 37% (45% among films), against a bar of 15% and 90% for predicting no change", "least_change_taken_as_resolved": "57%"}, "Tauc gap": {"bar": "missed, with an error in a change of 23%, against a bar of 9% and 39% for predicting no change", "least_change_taken_as_resolved": "26%"}, "mean bond length": {"bar": "missed, with an error in a change of 2.7% among films, against a bar of 2% and 22% for predicting no change", "least_change_taken_as_resolved": "4%"}, "mean coordination number": {"bar": "missed, with an error in a change of 13% (15% among films), against a bar of 10% and 69% for predicting no change", "least_change_taken_as_resolved": "17%"}}}, "atoms_in_the_cell": {"Hf": 21, "O": 68, "Si": 2, "Ta": 7, "Y": 3}, "density_g_per_cm3": 8.049, "youngs_modulus_gpa": 114.33, "mean_coordination": 6.061, "mean_bond_length_angstrom": 2.075, "formation_energy_ev_per_atom": -3.525, "bulk_modulus_gpa": 109.378, "shear_modulus_gpa": 43.118, "failures": [], "structure_from_the_learned_potential": {"cubic_cell_side_angstrom": 11.032, "positions_angstrom": {"Hf": [[6.652, 3.202, 6.553], [5.372, 6.685, 7.719], [8.22, 8.462, 5.426], [10.951, 3.919, 3.361], [3.686, 3.454, 8.382], [1.695, 0.366, 8.614], [1.057, 7.852, 1.377], [3.181, 8.672, 4.771], [3.654, 4.229, 4.526], [7.237, 3.76, 3.338], [8.278, 6.648, 2.193], [4.681, 6.549, 1.838], [9.247, 0.685, 7.23], [1.87, 1.262, 3.937], [5.899, 3.877, 0.167], [8.61, 6.079, 9.506], [2.812, 6.299, 10.092], [9.52, 5.24, 5.99], [0.269, 1.638, 0.964], [2.074, 6.058, 6.843], [7.509, 8.887, 8.547]], "O": [[3.461, 6.079, 5.341], [0.358, 3.734, 1.151], [8.557, 9.796, 7.084], [6.821, 7.731, 6.705], [3.582, 5.534, 8.251], [10.129, 0.057, 1.443], [8.237, 2.1, 2.639], [6.781, 7.022, 9.158], [4.305, 8.042, 3.271], [9.378, 0.989, 5.426], [2.209, 10.402, 4.299], [9.082, 4.677, 2.847], [7.477, 4.375, 10.014], [9.951, 2.002, 10.519], [7.844, 2.072, 8.057], [5.644, 3.734, 4.695], [3.742, 1.839, 4.603], [6.666, 5.096, 1.94], [10.493, 7.197, 2.502], [11.011, 1.825, 3.075], [1.399, 7.849, 5.9], [1.643, 7.957, 3.394], [4.662, 2.958, 9.996], [4.767, 2.377, 7.134], [6.418, 7.579, 1.875], [3.475, 0.002, 7.179], [1.5, 6.926, 8.62], [4.659, 5.491, 11.028], [9.289, 7.778, 8.777], [2.217, 1.34, 1.805], [5.809, 4.782, 7.429], [3.991, 8.199, 6.806], [10.927, 10.8, 7.963], [8.821, 6.539, 0.328], [8.708, 4.748, 7.8], [7.462, 9.852, 4.293], [4.588, 10.739, 1.546], [10.33, 2.452, 7.965], [7.998, 4.032, 5.27], [0.3, 5.021, 7.093], [1.974, 9.643, 1.163], [10.486, 3.458, 5.312], [4.772, 10.141, 4.865], [8.568, 8.791, 1.999], [1.151, 1.532, 5.827], [4.003, 5.02, 2.796], [9.944, 7.308, 6.202], [10.193, 4.551, 9.931], [5.982, 2.554, 1.815], [2.502, 3.988, 6.463], [1.992, 9.407, 8.506], [8.372, 6.795, 4.311], [5.787, 9.885, 8.317], [10.06, 9.229, 4.489], [10.747, 8.774, 0.078], [0.853, 6.199, 0.173], [4.215, 7.768, 9.335], [3.577, 10.825, 9.839], [7.485, 2.176, 10.919], [1.329, 0.759, 10.532], [3.0, 7.266, 0.862], [0.088, 5.67, 4.519], [1.953, 4.355, 10.035], [1.872, 3.506, 3.782], [7.381, 11.027, 1.585], [6.481, 1.252, 5.735], [8.179, 9.998, 10.06], [2.016, 2.327, 8.258]], "Si": [[0.543, 4.655, 10.817], [7.265, 1.579, 1.387]], "Ta": [[3.962, 9.411, 8.388], [0.714, 3.066, 6.789], [3.032, 11.009, 0.664], [4.686, 0.741, 5.812], [0.007, 7.598, 4.349], [9.221, 9.687, 0.557], [8.845, 3.028, 9.45]], "Y": [[9.105, 0.106, 3.535], [5.951, 9.548, 2.771], [0.088, 8.496, 7.838]]}}, "structure_relaxed_by_dft": {"cubic_cell_side_angstrom": 10.985, "positions_angstrom": {"Hf": [[6.615, 3.17, 6.537], [5.343, 6.643, 7.737], [8.171, 8.406, 5.408], [10.896, 3.886, 3.358], [3.725, 3.48, 8.321], [1.723, 0.388, 8.566], [1.061, 7.851, 1.364], [3.201, 8.572, 4.749], [3.619, 4.235, 4.467], [7.186, 3.748, 3.335], [8.242, 6.622, 2.175], [4.679, 6.514, 1.778], [9.2, 0.674, 7.236], [1.864, 1.235, 3.934], [5.849, 3.844, 0.172], [8.576, 6.04, 9.463], [2.78, 6.292, 10.041], [9.46, 5.21, 5.96], [0.28, 1.632, 0.974], [2.034, 6.052, 6.795], [7.481, 8.85, 8.516]], "O": [[3.369, 6.112, 5.232], [0.348, 3.724, 1.156], [8.548, 9.727, 7.04], [6.795, 7.655, 6.701], [3.53, 5.55, 8.192], [10.123, 0.046, 1.473], [8.18, 2.076, 2.648], [6.752, 7.005, 9.164], [4.336, 7.951, 3.251], [9.353, 1.003, 5.438], [2.221, 10.333, 4.283], [9.027, 4.647, 2.85], [7.427, 4.361, 9.985], [9.902, 1.972, 10.498], [7.783, 2.048, 8.03], [5.602, 3.769, 4.704], [3.748, 1.824, 4.543], [6.606, 5.081, 1.927], [10.453, 7.168, 2.499], [10.956, 1.806, 3.089], [1.387, 7.861, 5.886], [1.661, 7.919, 3.369], [4.627, 2.903, 9.955], [4.746, 2.311, 7.089], [6.406, 7.561, 1.754], [3.44, 10.964, 7.127], [1.455, 6.913, 8.577], [4.625, 5.462, 10.915], [9.247, 7.741, 8.742], [2.22, 1.367, 1.821], [5.701, 4.683, 7.503], [3.99, 8.121, 6.786], [10.892, 10.784, 7.958], [8.827, 6.47, 0.334], [8.632, 4.71, 7.763], [7.423, 9.797, 4.271], [4.602, 10.753, 1.569], [10.271, 2.45, 7.947], [7.955, 3.992, 5.256], [0.283, 4.996, 7.085], [1.986, 9.638, 1.17], [10.437, 3.439, 5.304], [4.762, 10.048, 4.841], [8.55, 8.742, 2.004], [1.173, 1.507, 5.826], [3.975, 4.96, 2.713], [9.888, 7.271, 6.165], [10.137, 4.521, 9.891], [5.927, 2.522, 1.82], [2.505, 3.992, 6.411], [1.991, 9.372, 8.5], [8.275, 6.729, 4.299], [5.779, 9.87, 8.224], [10.012, 9.197, 4.477], [10.692, 8.761, 0.075], [0.847, 6.183, 0.188], [4.213, 7.737, 9.303], [3.604, 10.781, 9.795], [7.438, 2.172, 10.876], [1.375, 0.809, 10.489], [2.999, 7.274, 0.838], [0.095, 5.648, 4.521], [1.941, 4.341, 9.986], [1.853, 3.485, 3.766], [7.384, 10.954, 1.537], [6.469, 1.26, 5.648], [8.183, 10.018, 9.965], [2.04, 2.349, 8.219]], "Si": [[0.537, 4.64, 10.776], [7.217, 1.559, 1.387]], "Ta": [[3.952, 9.38, 8.347], [0.723, 3.053, 6.776], [3.047, 0.026, 0.664], [4.675, 0.719, 5.76], [0.02, 7.575, 4.334], [9.162, 9.682, 0.562], [8.789, 3.0, 9.427]], "Y": [[9.076, 0.112, 3.555], [5.934, 9.486, 2.738], [0.074, 8.5, 7.802]]}}, "run_times": ["melt and quench on the learned potential PET-MAD-S 1.6, 6 runs (97 to 101 atoms): 3,354 to 7,542 s each on 4 vCPUs (AMD EPYC, Intel Xeon).", "r²SCAN+rVV10 relaxation in VASP, 6 runs (97 to 101 atoms): 264 to 812 s each on 16 vCPUs (AMD EPYC, Intel Xeon).", "r²SCAN response to a field in VASP, 4 runs (97 to 100 atoms): 1,004 to 2,173 s each on 16 vCPUs (AMD EPYC, Intel Xeon).", "r²SCAN+rVV10 force constants in VASP, 4 runs (97 to 100 atoms): 478 to 629 s each on 16 vCPUs (AMD EPYC, Intel Xeon).", "r²SCAN+rVV10 elastic constants in VASP, 6 runs (97 to 101 atoms): 751 to 1,479 s each on 16 vCPUs (AMD EPYC, Intel Xeon).", "HSE06 levels in VASP, 4 runs (97 to 100 atoms): 195 to 330 s each on 16 vCPUs (AMD EPYC, Intel Xeon).", "r²SCAN optical spectrum in VASP, 4 runs (97 to 100 atoms): 478 to 1,005 s each on 16 vCPUs (AMD EPYC, Intel Xeon)."]}